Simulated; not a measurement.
{"formula": "Mg2SbO2(AsO4)", "space_group": "Cmcm", "property": "orbital make-up of the electronic states", "method": {"name": "r²SCAN, with Löwdin's projections of the states", "program": "our DFT code", "known_error": "In our tests on 61 crystals, our DFT code and VASP agreed within 0.05 eV on a centre and 1 point on a share nine times in ten, but another choice of orbitals often changes a share by 10 to 60% of itself, and typically moves a centre by 0.1 eV, or by 0.3 for an early metal's d and 0.7 for a metal's p."}, "notes": ["Our DFT code projects the states on free atoms' orbitals, made orthogonal by Löwdin's method, and our own script averages over energy, so counts and shares are approximate.", "A shell's centre is the mean energy of the middle 80% of its filled states, over all its element's atoms, and its marks are the means around their 10% and 90% points. Its count includes its share of the bonds, so a formally empty shell has one too.", "What a shell has below the lowest energy that is counted, as in the 2s bands of N, O and F, is left out, so its count can be short.", "Energies are from the valence-band top, and states are counted down to −12 eV, or −17 for Sb 5s and As 4s. A shell may have gaps between its marks, so its centre is a mean and needn't be a level. Weight in a distant band can pull a mark far out, and the centre too.", "The shares of the highest filled and the lowest empty state are means over any states that are degenerate with them. Those within 0.3 eV can differ, since a flatter band nearby can outweigh that state.", "The rest of the states lies in shells that aren't named, such as most elements' outer s, or in no orbital, as between the atoms. Most metals' empty p shells aren't projected on, so their neighbours' counts and shares take in part of that weight.", "These states are calculated without spin–orbit coupling, which would split Sb 5p.", "The remaining notes are on the crystal's structure and ground state.", "The gap in r²SCAN is typically 20 to 30% too narrow, by our tests."], "structure": {"cell": {"a": 7.891, "b": 12.325, "c": 5.33}, "sites": [["Mg", "8g", 0.1937, 0.0949, 0.25], ["Sb", "4c", 0, 0.4168, 0.25], ["As", "4c", 0, 0.8005, 0.25], ["O", "8e", 0.3378, 0, 0], ["O", "8f", 0, 0.1158, 0.0033], ["O", "8g", 0.1758, 0.7269, 0.25]], "relaxed_in": "r²SCAN", "starting_structure": "a calculated one from the Open Quantum Materials Database"}, "values": {"filled_shells": {"Sb 5s": {"electrons_per_atom": 1.6, "centre_eV": -6.1, "lower_mark_eV": -9.1, "upper_mark_eV": -0.4}, "Sb 5p": {"electrons_per_atom": 1.5, "centre_eV": -3.29, "lower_mark_eV": -5.3, "upper_mark_eV": -0.4}, "As 4s": {"electrons_per_atom": 0.5, "centre_eV": -8.58, "lower_mark_eV": -8.9, "upper_mark_eV": -8.2}, "As 4p": {"electrons_per_atom": 1.2, "centre_eV": -4.96, "lower_mark_eV": -5.6, "upper_mark_eV": -2.9}, "O 2p": {"electrons_per_atom": 5.2, "centre_eV": -2.77, "lower_mark_eV": -6.0, "upper_mark_eV": -0.8}}, "shares_within_0.3_eV_of_the_valence_band_top_percent": {"O 2p": 57, "Sb 5s": 21, "Sb 5p": 20, "the rest": 2}, "shares_within_0.3_eV_of_the_conduction_band_bottom_percent": {"Sb 5p": 66, "O 2p": 6, "As 4s": 2, "As 4p": 1, "the rest": 25}, "shares_of_the_highest_filled_state_percent": {"O 2p": 60, "Sb 5s": 20, "Sb 5p": 18, "the rest": 2}, "shares_of_the_lowest_empty_state_percent": {"Sb 5p": 65, "O 2p": 4, "As 4s": 2, "the rest": 28}}, "ground_state": {"method": "r²SCAN", "program": "our DFT code", "energy_above_hull_meV_per_atom": 35, "magnetic_order": "none"}, "run_times": {"this_property": ["Our DFT code, r²SCAN single point with density of states (20 atoms, 80 k-points, 891-point k-mesh for the density of states): 24 s on 16 vCPUs (AMD EPYC)."]}}